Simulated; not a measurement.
{"formula": "Au2SiS3", "space_group": "Cmc2_1", "property": "Bader charges", "method": {"name": "r²SCAN+rVV10, with Bader's analysis of the density", "program": "our DFT code", "known_error": "In our tests on over 100 crystals, our DFT code's and VASP's mean charges of an element differed by 0.01 e in the median, and by about 0.3 e at most, in perchlorates, where our DFT code's match a calculation with all the electrons."}, "notes": ["Sites are numbered by element in the order of the structure's list, and are given only where an element's atoms differ by 0.05 e or more.", "A Bader charge is not an oxidation state: in a salt it's usually smaller, and in an alloy it also counts how the atoms share the space.", "Our own script averages the atoms' charges, and gives any maximum of the density on a bond between two like atoms of a non-metal or metalloid to those atoms.", "The values leave out spin–orbit coupling.", "The remaining notes are on the crystal's structure and ground state.", "The gap in r²SCAN+rVV10 is typically 20 to 30% too narrow, by our tests.", "With spin–orbit coupling a gap in r²SCAN+rVV10 is usually too narrow, so it needn't be nearer the real one than the gap without."], "caution": "The crystal's structure or ground state is in some doubt; see the notes after the results.", "values": {"mean_charges_e": {"Au": 0.18, "Si": 2.65, "S": -1.0}, "charges_of_unlike_sites_e": {"S1": -1.34, "S2": -0.83}, "mean_basin_volumes_Å3": {"Au": 24.4, "Si": 6.0, "S": 26.4}}, "structure": {"cell": {"a": 11.635, "b": 7.799, "c": 5.9}, "sites": [["Au", "8b", 0.1338, 0.0064, 0], ["Si", "4a", 0, 0.3621, 0.3359], ["S", "4a", 0, 0.3838, 0.7034], ["S", "8b", 0.1561, 0.2297, 0.2591]], "relaxed_in": "r²SCAN+rVV10", "starting_structure": "a calculated one from the Alexandria database"}, "ground_state": {"method": "r²SCAN+rVV10", "program": "our DFT code", "energy_above_hull_meV_per_atom": 67, "magnetic_order": "none"}, "notes_on_the_results": {"notes": ["The remaining notes are on the crystal's structure and ground state.", "Another structure of this formula, one built by analogy with a form of Ag₂SiS₃, in space group Pnnm, lies 7 meV per atom below the crystal."]}, "run_times": {"this_property": ["Our DFT code, r²SCAN+rVV10 single point with Bader charges (12 atoms, 160 k-points): 36 s on 4 vCPUs (AMD EPYC)."]}}